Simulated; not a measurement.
{"series": "Wet etching by water, with 3 further water molecules: Si–N(SiH₃)₂, with NH₂ or F on the centre", "what_changes": "the number of F groups on the centre", "about": "These values are gathered from the members' own records, and the series may have further members that aren't given here. A pair of members is compared in the methods that have both. The methods disagree on it if two put it in opposite orders, each by more than any stated margin, and it's otherwise too close to tell if one is within that margin. Signs are counted likewise. A percentage is null where the mean size is within the margin. Agreement between methods doesn't show that they're right.", "quantities": [{"quantity": "the free-energy barrier at 25 °C, in kJ/mol, as the largest rise from the separate reactants, their complex or an intermediate", "methods_and_checks": ["Each cluster is a free molecule, whose name gives the bond that breaks after a dash, or as atoms 1 and 2 of its SMILES, and one step's rate isn't a film's etch rate. The functionals' values are def2-TZVPD single points by PySCF 2.15.1, in SMD water unless another continuum is named, on B3LYP-D4's structures, which a learned potential proposed, and with B3LYP-D4's vibrations. Any CCSD(T) is Psi4 1.11's DLPNO, with MP2's correction to the basis limit and ωB97M-V's solvation. The separate reactants are the cluster alone, and the etchant with its waters, each at 1 mol/L but for water, which is pure. Every method's barrier is along the path whose top is the lowest found by ωB97M-V, though it may start from a minimum beside that path, and every method's highest free energy is on that same path, which needn't be the lowest by the other methods. These calculations missed their check against measurements. ωB97M-V's barriers are 13 kJ/mol (17%) off on average for molecules in water, and order 49 of 53 clearly different pairs rightly, but its differences are about as far off as the measured ones are large. Against films' etch rates it's 27 kJ/mol (30%) off for Si, Ge and their compounds, and 44 (54%) too low for metals' oxides. It orders only 24 of 35 clear pairs of films rightly, and wrongly makes nitride faster than silica in dilute HF, and Ge slower than Si in H₂O₂."]}, {"quantity": "the path's highest free energy above the separate reactants at 25 °C, in kJ/mol", "methods_and_checks": ["Each cluster is a free molecule, whose name gives the bond that breaks after a dash, or as atoms 1 and 2 of its SMILES, and one step's rate isn't a film's etch rate. The functionals' values are def2-TZVPD single points by PySCF 2.15.1, in SMD water unless another continuum is named, on B3LYP-D4's structures, which a learned potential proposed, and with B3LYP-D4's vibrations. Any CCSD(T) is Psi4 1.11's DLPNO, with MP2's correction to the basis limit and ωB97M-V's solvation. The separate reactants are the cluster alone, and the etchant with its waters, each at 1 mol/L but for water, which is pure. Every method's barrier is along the path whose top is the lowest found by ωB97M-V, though it may start from a minimum beside that path, and every method's highest free energy is on that same path, which needn't be the lowest by the other methods. These calculations missed their check against measurements. ωB97M-V's barriers are 13 kJ/mol (17%) off on average for molecules in water, and order 49 of 53 clearly different pairs rightly, but its differences are about as far off as the measured ones are large. Against films' etch rates it's 27 kJ/mol (30%) off for Si, Ge and their compounds, and 44 (54%) too low for metals' oxides. It orders only 24 of 35 clear pairs of films rightly, and wrongly makes nitride faster than silica in dilute HF, and Ge slower than Si in H₂O₂."], "members": [{"member": "Si(NH₂)₃–N(SiH₃)₂", "ωB97M-V": 83.7, "PBE0-D3(BJ)": 77.0, "r²SCAN-D4": 71.5, "LC-ωPBE-D3(BJ)": 80.1, "CCSD(T)": 92.5, "ωB97M-V in C-PCM": 88.6}, {"member": "Si(NH₂)₂F–N(SiH₃)₂", "ωB97M-V": 67.0, "PBE0-D3(BJ)": 55.6, "r²SCAN-D4": 45.3, "LC-ωPBE-D3(BJ)": 62.4, "ωB97M-V in C-PCM": 73.2}, {"member": "Si(NH₂)F₂–N(SiH₃)₂", "ωB97M-V": 33.1, "PBE0-D3(BJ)": 35.9, "r²SCAN-D4": 33.0, "LC-ωPBE-D3(BJ)": 35.9, "ωB97M-V in C-PCM": 37.6}, {"member": "SiF₃–N(SiH₃)₂", "ωB97M-V": 31.1, "PBE0-D3(BJ)": 36.0, "r²SCAN-D4": 33.0, "LC-ωPBE-D3(BJ)": 32.8, "CCSD(T)": 45.9, "ωB97M-V in C-PCM": 42.5}], "agreement": {"margin": 4.0, "all methods": {"on_each_member's_sign": {"agree": 4, "disagree": 0}, "on_each_pair's_order": {"agree": 5, "disagree": 0, "too_close_to_tell": 1}}, "PBE0-D3(BJ) against ωB97M-V": {"on_each_member's_sign": {"agree": 4, "disagree": 0}, "on_each_pair's_order": {"agree": 5, "disagree": 0, "too_close_to_tell": 1}, "mean_difference": -2.6, "mean_absolute_difference_as_percent_of_the_mean_size": 12.0, "mean_absolute_difference_in_changes_between_members_as_percent_of_their_mean_size": 30.5}, "r²SCAN-D4 against ωB97M-V": {"on_each_member's_sign": {"agree": 4, "disagree": 0}, "on_each_pair's_order": {"agree": 5, "disagree": 0, "too_close_to_tell": 1}, "mean_difference": -8.03, "mean_absolute_difference_as_percent_of_the_mean_size": 16.7, "mean_absolute_difference_in_changes_between_members_as_percent_of_their_mean_size": 43.2}, "LC-ωPBE-D3(BJ) against ωB97M-V": {"on_each_member's_sign": {"agree": 4, "disagree": 0}, "on_each_pair's_order": {"agree": 5, "disagree": 0, "too_close_to_tell": 1}, "mean_difference": -0.925, "mean_absolute_difference_as_percent_of_the_mean_size": 5.9, "mean_absolute_difference_in_changes_between_members_as_percent_of_their_mean_size": 14.3}, "ωB97M-V in C-PCM against ωB97M-V": {"on_each_member's_sign": {"agree": 4, "disagree": 0}, "on_each_pair's_order": {"agree": 5, "disagree": 0, "too_close_to_tell": 1}, "mean_difference": 6.75, "mean_absolute_difference_as_percent_of_the_mean_size": 12.6, "mean_absolute_difference_in_changes_between_members_as_percent_of_their_mean_size": 11.5}, "CCSD(T) against ωB97M-V": {"on_each_member's_sign": {"agree": 2, "disagree": 0}, "on_each_pair's_order": {"agree": 1, "disagree": 0}, "mean_difference": 11.8, "mean_absolute_difference_as_percent_of_the_mean_size": 20.6, "mean_absolute_difference_in_changes_between_members_as_percent_of_their_mean_size": 11.4}}}, {"quantity": "the free energy of the whole reaction with the neutral reagent, between separate molecules with no explicit water at 25 °C, in kJ/mol", "methods_and_checks": ["Each cluster is a free molecule, whose name gives the bond that breaks after a dash, or as atoms 1 and 2 of its SMILES, and one step's rate isn't a film's etch rate. The functionals' values are def2-TZVPD single points by PySCF 2.15.1, in SMD water unless another continuum is named, on B3LYP-D4's structures, which a learned potential proposed, and with B3LYP-D4's vibrations. Any CCSD(T) is Psi4 1.11's DLPNO, with MP2's correction to the basis limit and ωB97M-V's solvation. The separate reactants are the cluster alone, and the etchant with its waters, each at 1 mol/L but for water, which is pure.", "Against eight measured equilibria, ωB97M-V's net reactions are 28 kJ/mol (109%) too favourable for the four in which HF replaces a borate's OH, and 6 (47%) off on average for the rest."], "members": [{"member": "Si(NH₂)₃–N(SiH₃)₂", "ωB97M-V": -39.8, "PBE0-D3(BJ)": -35.9, "r²SCAN-D4": -43.0, "LC-ωPBE-D3(BJ)": -33.3, "CCSD(T)": -39.8, "ωB97M-V in C-PCM": -43.4}, {"member": "Si(NH₂)₂F–N(SiH₃)₂", "ωB97M-V": -40.2, "PBE0-D3(BJ)": -36.4, "r²SCAN-D4": -42.7, "LC-ωPBE-D3(BJ)": -33.9, "CCSD(T)": -40.5, "ωB97M-V in C-PCM": -43.6}, {"member": "Si(NH₂)F₂–N(SiH₃)₂", "ωB97M-V": -40.7, "PBE0-D3(BJ)": -38.1, "r²SCAN-D4": -44.2, "LC-ωPBE-D3(BJ)": -35.8, "CCSD(T)": -40.6, "ωB97M-V in C-PCM": -44.8}, {"member": "SiF₃–N(SiH₃)₂", "ωB97M-V": -38.2, "PBE0-D3(BJ)": -36.5, "r²SCAN-D4": -42.2, "LC-ωPBE-D3(BJ)": -33.6, "CCSD(T)": -39.1, "ωB97M-V in C-PCM": -42.2}], "agreement": {"margin": 4.0, "all methods": {"on_each_member's_sign": {"agree": 4, "disagree": 0}, "on_each_pair's_order": {"agree": 0, "disagree": 0, "too_close_to_tell": 6}}, "PBE0-D3(BJ) against ωB97M-V": {"on_each_member's_sign": {"agree": 4, "disagree": 0}, "on_each_pair's_order": {"agree": 0, "disagree": 0, "too_close_to_tell": 6}, "mean_difference": 3.0, "mean_absolute_difference_as_percent_of_the_mean_size": 7.6, "mean_absolute_difference_in_changes_between_members_as_percent_of_their_mean_size": null}, "r²SCAN-D4 against ωB97M-V": {"on_each_member's_sign": {"agree": 4, "disagree": 0}, "on_each_pair's_order": {"agree": 0, "disagree": 0, "too_close_to_tell": 6}, "mean_difference": -3.3, "mean_absolute_difference_as_percent_of_the_mean_size": 8.3, "mean_absolute_difference_in_changes_between_members_as_percent_of_their_mean_size": null}, "LC-ωPBE-D3(BJ) against ωB97M-V": {"on_each_member's_sign": {"agree": 4, "disagree": 0}, "on_each_pair's_order": {"agree": 0, "disagree": 0, "too_close_to_tell": 6}, "mean_difference": 5.58, "mean_absolute_difference_as_percent_of_the_mean_size": 14.0, "mean_absolute_difference_in_changes_between_members_as_percent_of_their_mean_size": null}, "CCSD(T) against ωB97M-V": {"on_each_member's_sign": {"agree": 4, "disagree": 0}, "on_each_pair's_order": {"agree": 0, "disagree": 0, "too_close_to_tell": 6}, "mean_difference": -0.275, "mean_absolute_difference_as_percent_of_the_mean_size": 0.8, "mean_absolute_difference_in_changes_between_members_as_percent_of_their_mean_size": null}, "ωB97M-V in C-PCM against ωB97M-V": {"on_each_member's_sign": {"agree": 4, "disagree": 0}, "on_each_pair's_order": {"agree": 0, "disagree": 0, "too_close_to_tell": 6}, "mean_difference": -3.77, "mean_absolute_difference_as_percent_of_the_mean_size": 9.5, "mean_absolute_difference_in_changes_between_members_as_percent_of_their_mean_size": null}}}]}